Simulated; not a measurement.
{"material": "amorphous SiO₂/largely crystalline HfO₂ with an oxide layer of 75% Gd and 25% Li", "family": "dipole layers between amorphous silica and largely crystalline hafnia", "design": {"dopant": "Gd", "codopant": "Li", "share": 25}, "added_cations_1e14_per_cm2": {"Gd": 5.44, "Li": 1.81}, "method": "Learned potentials made this structure. NEP89 quenched the two films, and PET-MAD relaxed them, and then, with every mass set to 25 u, melted the middle of the stack at 5000 K, held it at 3200 K for 4.5 ps, cooled it to 1400 K in 9 ps and then to 100 K, and relaxed it. r²SCAN in VASP at 420 eV (PAW, Γ point, dipole correction) then relaxed it for up to 12 steps, towards 0.12 eV/Å. Atoms tagged 0 stayed where the potentials put them, and those tagged 2 moved as one body. A threshold shift is the vacuum step of a blank, which is the same stack with a layer of HfO₂, less this stack's. The learned potential is poor for open 4f shells, so it melted Y in place of Gd, and only the DFT relaxation tells the two apart. There Gd is trivalent, with its 4f electrons held in the core, so their levels are left out of the gap. Our DFT code has no PAW file of Eu, Gd or Yb with 4f in the core, so VASP calculated these cells. The undoped ones are our DFT code's.", "check_against_measurements": "This method missed its check: for six elements, differences between mean shifts were 0.32 V off, where 0.25 was allowed and predicting no change gives 0.44. That supports a large change's direction, and not its size. The other quantities are unchecked. Measured with Gd alone, in other stacks: about −0.35 V from a cap of unknown dose, though +0.11 V without the gate's silicon overlayer (Caraveo-Frescas et al., Applied Physics Letters, 2012). No measured shift was compared for Li.", "limits": "There is no silicon channel, gate metal or fixed charge, and the layer was put at the interface by hand. The potentials have no explicit long-range electrostatics. PET-MAD's energies favour large dipoles more than r²SCAN's do, so it probably exaggerates differences between layers. The slab's free faces can set its gap. The melt's height is fixed by an assumed volume for each oxide, which the added thickness mostly repeats.", "note": "This is one small glass. Its step scatters from glass to glass by 0.6 to 1.2 V, depending on the layer, so only the mean of many is a prediction. A state's shares are of its weight inside VASP's PAW spheres, and another division would give other shares.", "zero_of_the_shifts": "The blank only adds HfO₂ to HfO₂, which should shift nothing, yet its vacuum step lies 0.26 ± 0.05 V from that of the stack with no layer, for an unknown cause. So the zero of these shifts is unsure by about that much, and those from the blank were mostly more negative than the measured ones.", "threshold_shift_of_all_cells_V": {"mean": -0.629, "standard_error": 0.085, "cells": 126, "mean_from_the_stack_with_no_layer": -0.366}, "r2SCAN": {"vacuum_step_hafnia_less_silica_eV": -0.12, "slab_gap_eV": 4.101, "highest_filled_state_shares": {"O": 0.94, "Si": 0.0, "Hf": 0.06, "Li": 0.0, "Gd": 0.0}, "lowest_empty_state_shares": {"O": 0.4, "Si": 0.17, "Hf": 0.16, "Li": 0.02, "Gd": 0.25}, "threshold_shift_V": -1.808, "largest_force_left_eV_per_angstrom": 0.848, "dopants": {"Gd": {"effective_coordination_number": 5.33, "oxygen_bond_angstrom": 2.286, "share_of_its_oxygens_on_Si": 0.46, "share_of_its_oxygens_on_Hf": 0.69}, "Li": {"effective_coordination_number": 2.21, "oxygen_bond_angstrom": 1.89, "share_of_its_oxygens_on_Si": 0.4, "share_of_its_oxygens_on_Hf": 0.6}}, "Si_O_Si_bridges": 42, "oxygens_on_one_Si": 12, "O_O_bonds": 0}, "structure_from_the_learned_potentials": {"cell_angstrom": [10.5, 10.5, 29.0], "elements": "O O O O Si O O Si Si Si O O Si O O O O Si Si O O O O O Si Si O Si O O O O O Si Si Si O Si Si Si Si O O O O O O Si O O O O O O O O O O Si Si Si O O Si O O Si O O O Si O O O O O Hf O O Hf O O O O Hf O O O O O O O Hf O Hf O Hf O O Hf O O Hf Hf Hf Hf O Hf Hf O O Hf O O Hf O O O O O O Hf Hf O Hf O O O O O Hf Hf Hf O O Hf O Hf O O Hf O O O O Li Gd Gd O O O Gd O Gd O Li Gd O Gd O O O", "tags": "101101000001100010010001011001010111111110001101100101011110111010010001211112222122122111112211122211121112211212122121211121121212222212211222111111111111111111", "positions_angstrom": [[1.02, 6.221, 10.741], [8.428, 9.501, 7.466], [1.23, 2.523, 9.676], [7.665, 5.989, 12.95], [6.46, 1.243, 5.989], [8.471, 5.832, 10.336], [7.334, 5.438, 5.706], [0.918, 10.482, 6.503], [5.293, 10.36, 8.234], [8.407, 6.592, 6.165], [3.147, 2.494, 6.072], [5.387, 1.323, 11.881], [8.727, 7.38, 10.28], [2.041, 4.934, 6.042], [6.105, 4.55, 7.956], [6.341, 0.931, 7.582], [5.114, 10.213, 9.888], [0.314, 2.493, 8.316], [7.405, 8.448, 8.161], [1.562, 0.47, 11.342], [0.814, 1.424, 7.226], [8.409, 8.034, 5.334], [5.873, 8.886, 7.773], [4.336, 4.704, 10.396], [0.693, 5.272, 6.91], [5.086, 10.234, 11.549], [6.002, 9.217, 12.44], [3.574, 0.929, 6.118], [9.287, 2.164, 8.709], [5.426, 2.689, 9.575], [3.861, 0.274, 7.593], [3.632, 9.734, 12.226], [2.281, 0.068, 5.605], [0.206, 9.166, 9.127], [1.391, 6.82, 12.237], [6.413, 5.262, 12.261], [3.427, 2.69, 17.78], [1.713, 6.98, 9.436], [9.066, 1.29, 10.074], [3.215, 2.275, 16.245], [2.021, 9.922, 12.491], [7.872, 6.982, 7.657], [10.147, 10.115, 5.555], [5.003, 0.852, 5.319], [9.828, 7.823, 9.111], [1.553, 8.559, 9.834], [0.218, 3.897, 7.575], [6.248, 2.336, 10.924], [1.519, 0.067, 13.91], [9.927, 5.966, 6.139], [1.153, 6.205, 8.138], [5.573, 6.54, 11.436], [7.592, 0.254, 5.329], [0.669, 5.906, 13.317], [3.555, 4.084, 8.083], [7.532, 1.389, 10.52], [3.357, 6.885, 9.582], [3.08, 6.466, 12.159], [1.043, 2.01, 11.232], [6.264, 4.364, 6.324], [4.078, 6.211, 10.857], [9.84, 10.387, 9.76], [6.685, 3.763, 11.618], [4.898, 4.13, 8.996], [9.881, 1.918, 11.372], [6.743, 2.852, 5.874], [3.355, 4.049, 6.457], [1.566, 2.945, 12.397], [0.94, 9.397, 7.707], [4.732, 4.597, 5.769], [8.635, 9.6, 5.856], [7.465, 8.355, 9.772], [4.665, 9.545, 21.865], [9.156, 5.111, 17.007], [0.183, 0.24, 16.378], [7.121, 4.115, 15.509], [9.879, 0.965, 18.345], [7.434, 0.799, 23.625], [2.136, 9.543, 21.659], [0.894, 2.545, 23.247], [7.433, 7.801, 23.637], [0.896, 10.393, 19.108], [7.433, 4.294, 23.631], [4.99, 4.299, 23.674], [9.258, 8.896, 16.187], [4.99, 7.793, 23.676], [4.669, 2.547, 21.86], [8.847, 7.833, 20.072], [8.724, 0.666, 19.975], [8.31, 4.642, 19.393], [3.566, 4.307, 20.012], [5.638, 7.031, 15.467], [6.138, 2.546, 23.254], [9.912, 9.545, 21.868], [5.286, 4.923, 15.473], [0.62, 8.162, 16.306], [7.456, 3.808, 17.67], [4.992, 0.798, 23.676], [7.385, 6.054, 21.676], [6.137, 9.545, 23.257], [3.526, 0.728, 16.012], [3.201, 7.789, 20.043], [2.054, 9.9, 15.946], [0.888, 6.046, 23.25], [4.489, 2.583, 19.393], [2.251, 6.874, 16.264], [2.942, 8.404, 14.96], [3.55, 7.796, 22.145], [6.133, 6.046, 23.257], [5.891, 5.137, 17.501], [8.928, 2.414, 17.088], [8.798, 7.797, 22.158], [5.89, 8.967, 18.997], [7.383, 9.547, 21.672], [9.2, 6.276, 18.791], [4.667, 6.048, 21.857], [10.246, 4.299, 23.678], [8.488, 10.088, 17.671], [2.187, 7.799, 23.623], [6.24, 2.529, 18.62], [9.914, 6.049, 21.864], [2.543, 5.995, 19.512], [7.711, 9.367, 19.431], [3.702, 0.805, 19.968], [3.553, 4.297, 22.142], [0.707, 6.03, 18.858], [1.635, 2.508, 15.805], [2.14, 2.548, 21.659], [8.67, 7.458, 14.97], [2.187, 4.293, 23.616], [0.131, 3.659, 16.879], [3.555, 0.796, 22.142], [8.801, 4.298, 22.157], [10.247, 0.797, 23.676], [9.916, 2.549, 21.864], [0.892, 9.543, 23.249], [2.855, 9.003, 17.577], [8.804, 0.797, 22.154], [2.187, 0.794, 23.613], [3.991, 3.326, 15.289], [2.642, 9.667, 19.437], [2.137, 6.052, 21.663], [10.244, 7.794, 23.681], [7.389, 2.552, 21.67], [8.835, 10.057, 14.514], [0.848, 2.58, 20.346], [10.192, 1.29, 14.509], [7.972, 8.449, 13.169], [1.404, 8.411, 12.495], [0.504, 2.699, 18.581], [9.281, 8.068, 11.639], [5.692, 7.326, 17.637], [8.049, 7.59, 17.681], [4.471, 7.544, 13.72], [3.325, 5.876, 14.865], [9.931, 4.986, 10.846], [1.932, 4.205, 14.185], [1.186, 5.21, 16.125], [8.858, 5.328, 14.693], [5.308, 5.093, 13.435], [10.098, 3.477, 14.763], [3.467, 6.341, 17.759]]}, "structure_after_r2SCAN": {"cell_angstrom": [10.5, 10.5, 29.0], "elements": "O O O O Si O O Si Si Si O O Si O O O O Si Si O O O O O Si Si O Si O O O O O Si Si Si O Si Si Si Si O O O O O O Si O O O O O O O O O O Si Si Si O O Si O O Si O O O Si O O O O O Hf O O Hf O O O O Hf O O O O O O O Hf O Hf O Hf O O Hf O O Hf Hf Hf Hf O Hf Hf O O Hf O O Hf O O O O O O Hf Hf O Hf O O O O O Hf Hf Hf O O Hf O Hf O O Hf O O O O Li Gd Gd O O O Gd O Gd O Li Gd O Gd O O O", "tags": "101101000001100010010001011001010111111110001101100101011110111010010001211112222122122111112211122211121112211212122121211121121212222212211222111111111111111111", "positions_angstrom": [[1.149, 6.268, 10.734], [8.428, 9.501, 7.466], [1.276, 2.56, 9.633], [7.961, 6.231, 12.998], [6.46, 1.243, 5.989], [8.285, 5.995, 10.514], [7.334, 5.438, 5.706], [0.918, 10.482, 6.503], [5.293, 10.36, 8.234], [8.407, 6.592, 6.165], [3.147, 2.494, 6.072], [5.488, 1.486, 11.881], [8.663, 7.569, 10.412], [2.041, 4.934, 6.042], [6.105, 4.55, 7.956], [6.341, 0.931, 7.582], [5.187, 10.309, 9.877], [0.314, 2.493, 8.316], [7.405, 8.448, 8.161], [1.696, 0.525, 11.321], [0.814, 1.424, 7.226], [8.409, 8.034, 5.334], [5.873, 8.886, 7.773], [4.42, 4.776, 10.386], [0.693, 5.272, 6.91], [5.254, 10.388, 11.532], [6.244, 9.42, 12.38], [3.574, 0.929, 6.118], [9.287, 2.164, 8.709], [5.484, 2.724, 9.582], [3.861, 0.274, 7.593], [3.827, 9.818, 12.182], [2.281, 0.068, 5.605], [0.231, 9.147, 9.144], [1.622, 6.932, 12.194], [6.883, 5.53, 11.977], [4.044, 2.809, 17.727], [1.832, 6.979, 9.394], [9.141, 1.3, 10.104], [3.797, 2.481, 16.177], [2.23, 10.022, 12.484], [7.872, 6.982, 7.657], [10.147, 10.115, 5.555], [5.003, 0.852, 5.319], [9.804, 7.813, 9.223], [1.614, 8.549, 9.776], [0.218, 3.897, 7.575], [6.386, 2.464, 10.912], [1.847, 0.18, 13.917], [9.927, 5.966, 6.139], [1.153, 6.205, 8.138], [5.775, 6.712, 11.213], [7.592, 0.254, 5.329], [0.989, 6.011, 13.309], [3.555, 4.084, 8.083], [7.614, 1.416, 10.553], [3.471, 6.912, 9.479], [3.286, 6.599, 12.065], [1.168, 2.064, 11.21], [6.264, 4.364, 6.324], [4.274, 6.314, 10.765], [9.908, 10.4, 9.758], [6.958, 3.901, 11.452], [4.898, 4.13, 8.996], [10.003, 1.946, 11.36], [6.743, 2.852, 5.874], [3.355, 4.049, 6.457], [1.735, 3.003, 12.347], [0.94, 9.397, 7.707], [4.732, 4.597, 5.769], [8.635, 9.6, 5.856], [7.448, 8.46, 9.764], [5.383, 9.729, 21.766], [9.691, 5.35, 16.879], [0.727, 0.417, 16.357], [7.654, 4.26, 15.34], [10.499, 1.2, 18.269], [8.152, 0.983, 23.525], [2.854, 9.727, 21.559], [1.612, 2.729, 23.148], [8.152, 7.985, 23.537], [1.623, 10.665, 18.95], [8.152, 4.478, 23.532], [5.708, 4.483, 23.574], [9.825, 9.09, 16.226], [5.708, 7.977, 23.576], [5.387, 2.731, 21.76], [9.55, 8.025, 19.978], [9.438, 0.833, 19.918], [8.838, 4.887, 19.212], [4.239, 4.518, 19.912], [6.212, 7.358, 15.204], [6.857, 2.73, 23.154], [10.63, 9.729, 21.768], [5.871, 5.168, 15.216], [1.196, 8.374, 16.422], [8.002, 4.065, 17.485], [5.71, 0.982, 23.576], [8.103, 6.238, 21.576], [6.855, 9.729, 23.157], [4.033, 0.931, 15.848], [3.841, 7.958, 19.935], [2.586, 10.083, 15.934], [1.607, 6.23, 23.15], [5.117, 2.771, 19.319], [2.78, 7.056, 16.216], [3.337, 8.578, 14.873], [4.269, 7.979, 22.045], [6.851, 6.23, 23.157], [6.498, 5.447, 17.245], [9.532, 2.63, 16.976], [9.516, 7.981, 22.059], [6.532, 9.162, 18.944], [8.102, 9.731, 21.572], [9.789, 6.484, 18.671], [5.386, 6.232, 21.757], [10.964, 4.483, 23.579], [9.054, 10.358, 17.635], [2.905, 7.983, 23.523], [6.833, 2.814, 18.499], [10.632, 6.233, 21.764], [3.139, 6.162, 19.443], [8.358, 9.543, 19.359], [4.4, 0.972, 19.884], [4.272, 4.481, 22.042], [1.299, 6.136, 18.76], [2.208, 2.768, 15.805], [2.858, 2.732, 21.559], [9.315, 7.642, 14.998], [2.905, 4.476, 23.516], [0.688, 3.919, 16.837], [4.274, 0.98, 22.043], [9.52, 4.482, 22.057], [10.965, 0.981, 23.577], [10.634, 2.733, 21.765], [1.61, 9.727, 23.149], [3.591, 9.204, 17.481], [9.522, 0.981, 22.054], [2.905, 0.978, 23.513], [4.586, 3.549, 15.242], [3.322, 9.86, 19.354], [2.856, 6.236, 21.564], [10.963, 7.978, 23.581], [8.107, 2.735, 21.57], [9.19, 10.25, 14.626], [1.577, 2.673, 20.236], [10.562, 1.5, 14.568], [8.138, 8.63, 13.453], [1.574, 8.524, 12.434], [1.055, 2.946, 18.53], [9.266, 8.277, 11.698], [6.146, 7.633, 17.464], [8.666, 7.875, 17.624], [4.827, 7.723, 13.538], [3.861, 6.064, 14.811], [9.949, 5.172, 10.495], [2.422, 4.346, 14.101], [1.703, 5.447, 16.002], [9.418, 5.532, 14.552], [5.721, 5.302, 13.189], [10.68, 3.694, 14.753], [4.013, 6.52, 17.673]]}, "run_times": ["melt and quench of 2 cells with the learned potential PET-MAD, 64 runs (162 atoms): 2,185 to 7,418 s each on 4 vCPUs (AMD EPYC, Intel Xeon).", "r²SCAN relaxation in VASP, 126 runs (162 atoms): 1,263 to 5,955 s each on 16 vCPUs (AMD EPYC, Intel Xeon).", "HSE06 single point in VASP, 4 runs (162 atoms): 1,555 to 2,656 s each on 16 vCPUs (AMD EPYC)."]}